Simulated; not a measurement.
{"formula": "HfZrO4", "space_group": "P2_1", "property": "point defect", "of": {"defect": "Zr on Hf's site"}, "method": {"name": "DD-RSH-CAM supercell at one k-point, with the atoms relaxed from where r²SCAN left them after a search in PBEsol, and corrected for its size, with r²SCAN's changes of energy in a larger supercell of 192 atoms", "program": "VASP 6.6.1, with our DFT code for the band gap and the permittivities, and pydefect 0.10.1 for the correction", "known_error": "This sort of defect wasn't checked systematically, but donors' levels deeper than 0.1 eV were 0.4 eV from measured ones on average, and anion vacancies' 0.2 eV; those tests had no larger supercell and no relaxation in the hybrid."}, "notes": ["Charges from +2 to −4 were calculated, in a supercell of 96 atoms whose images lie 10.5 Å apart. There, at one mean-value k-point, away from Γ, VASP relaxed 59 defect structures with PBEsol, and then, with r²SCAN, the best at each charge that the defect held. A relaxation stops, often at its first step in the second functional, once it is predicted to gain under 4 meV more in the first or 8 meV in the second, and that gain is counted. One that runs out of steps may have up to 50 meV left. The size correction (after Kumagai and Oba) uses a static permittivity of 20 to 26 by axis.", "An electron that might trap itself beside it wasn't sought. This Zr has no valence electron left to give once the defect's charge is 0, so at +2 the further holes are on the host's atoms, some of which may have formed a new bond. Only the nearest neighbours are listed, so longer bonds may be left out.", "The remaining notes are on the crystal's structure and ground state.", "The gap in r²SCAN is typically 20 to 30% too narrow, by our tests."], "caution": "Some of these results are doubtful; see the notes after them.", "structure": {"cell": {"a": 5.051, "b": 5.078, "c": 5.267, "beta": 90.03}, "sites": [["Hf", "2a", 0.2324, 0, 0.032], ["Zr", "2a", 0.2341, 0.5011, 0.4687], ["O", "2a", 0.0367, 0.2498, 0.7327], ["O", "2a", 0.0386, 0.7501, 0.7709], ["O", "2a", 0.428, 0.1387, 0.3662], ["O", "2a", 0.4338, 0.6433, 0.133]], "relaxed_in": "r²SCAN", "starting_structure": "an ordered model of a disordered alloy, made by putting other elements into a structure from the Materials Project or the Crystallography Open Database and relaxing it with the learned potential PET-OMat"}, "values": {"host_band_gap_eV": 6.74, "stable_charges": null, "transition_levels": [{"charges": "+2/0", "above_valence_band_eV": null, "below_conduction_band_eV": null}, {"charges": "0/-3", "above_valence_band_eV": null, "below_conduction_band_eV": null}]}, "ground_state": {"method": "r²SCAN", "program": "our DFT code", "energy_above_hull_meV_per_atom": 19, "magnetic_order": "none"}, "notes_on_the_results": {"notes": ["VASP then relaxed the perfect cell and seven of the defect's structures in DD-RSH-CAM, on the same lattice. The perfect cell's atoms moved by up to 0.06 Å, which gained 0.19 eV, and the defect's structures were given the same moves beforehand. The valence-band top is the perfect cell's highest level, moved by r²SCAN's step from its k-point to the true top. The gap of 6.74 eV is DD-RSH-CAM's by our DFT code on r²SCAN's structure, plus the 0.06 eV by which relaxing widened it at the cell's k-point. These values leave out spin–orbit coupling, which narrows the ground state's gap by 0.03 eV. DD-RSH-CAM's share of exact exchange falls from 100% at short range to 20% at long range, which is the inverse of the crystal's electronic permittivity, and is half way between at 0.3 Å. Where a band edge is made of d levels whose shell isn't full, DD-RSH-CAM's gap can be far too wide: by 1 to 3 eV in the monoxides from MnO to NiO (Liu et al., 2020, J. Phys.: Condens. Matter 32, 015502). In our tests it is 0.7 eV too wide in TiO₂, whose shell is empty, and in LiCoO₂, whose cobalt has no moment, it is 6.5 eV where HSE06 gives 4.2.", "The study in r²SCAN has these doubts. At a charge of −2, but for the move of the conduction-band bottom to HSE06's, electrons are bound hardly more deeply than in the perfect crystal, if at all, and may lie on the host. So that charge isn't counted. A hole traps itself beside it by 0.56 eV, and in the perfect crystal by 0.58 eV, so the defect hardly binds it, and the energy and levels at a charge of +1 aren't counted. Whether a charge more positive than 0 is stable isn't known, since that turns on an energy that this method can't give. Whether a charge more negative than 0 is stable isn't known, since that turns on an energy that this method can't give. The hybrid started only from its structures, so a level beside a charge of +1 and −2 isn't settled here either.", "A charge of −4 isn't counted, since its last carriers may belong to the host, and stay near the defect only in so small a cell. But it may be a real state of the defect.", "With r²SCAN, VASP also relaxed the states that are stable or nearly so in a larger supercell, of 192 atoms whose images lie 14.3 Å apart, and corrected them likewise. That changed their energies by +0.02 eV at +2, +0.01 eV at +1, 0.00 eV at 0, 0.00 eV at −1, +0.03 eV at −2 and −0.11 eV at −3. DD-RSH-CAM wasn't run in that cell, and its energies at those charges are given the same changes.", "As the Fermi level rises through the gap, the defect's charge seems to go from +2 to 0, then −3, then −4. (+2/0) isn't settled, and came out 1.36 eV above the valence-band top and 5.38 eV below the conduction-band bottom. It takes more than one electron at once (negative U), and there the charge +1 lies 0.13 eV higher. (0/−3) isn't settled, and came out 6.02 eV above the valence-band top and 0.72 eV below the conduction-band bottom. It takes more than one electron at once, but there the charge −1 lies 0.09 eV higher and −2 lies 0.06 eV higher, so near that a negative U isn't shown. (−3/−4) isn't settled, and came out 6.69 eV above the valence-band top and 0.05 eV below the conduction-band bottom.", "Counting from the valence-band top, the study from r²SCAN's energies, in HSE06's gap of 5.7 eV, has (+2/+1) unsettled at 0.43 eV; (+1/0) at 0.56 eV; (0/−2) at 5.26 eV. That puts (+1/0) 5.15 eV and (0/−2) 0.44 eV below HSE06's conduction-band bottom. That study's energy at a charge of +1 isn't plain r²SCAN's, whose self-interaction tends to spread a carrier. The trapped hole's energy is taken from its orbital, as calculated in the same structure without that carrier. Not all of that study's levels are settled.", "At a charge of 0, it has 7 O at 2.04 to 2.32 Å, where Hf had 7 O at 2.03 to 2.31 Å. At a charge of +2, it has 7 O at 2.00 to 2.30 Å, where Hf had 7 O at 2.03 to 2.31 Å, and lies 0.3 Å off the site, and one O atom has moved 1.0 Å off its site. At a charge of −3, with one unpaired electron and 79% of the atoms' spin on two Zr, it has 6 O at 2.12 to 2.34 Å, where Hf had 7 O at 2.03 to 2.31 Å, and lies 0.4 Å off the site, and one O atom has moved 0.7 Å off its site. At a charge of −4, it has 6 O at 2.15 to 2.47 Å, where Hf had 7 O at 2.03 to 2.31 Å, and lies 0.5 Å off the site, and one O atom has moved 0.9 Å off its site.", "The defect's own relaxation in DD-RSH-CAM gained 0.07 eV at +2, 0.05 eV at +1, 0.00 eV at 0, 0.04 eV at −1, 0.05 eV at −2, 0.45 eV at −3 and 0.67 eV at −4. With self-interaction taken out, the study in r²SCAN traps a hole 0.56 eV from the valence-band top, at a charge of +1. Methods can differ by half an eV or more on such a carrier, even on one structure.", "The following capture's numbers are only for information, and aren't settled, since one of its two states isn't counted as stable. At a charge of +2 the defect can capture an electron from the conduction-band bottom, which frees 5.25 eV. The atoms then move, by 7.7 amu^½ Å in mass-weighted distance, and give 4.34 eV to phonons, so the emission peaks at 0.91 eV. Of that relaxation, 0.27 eV is the correction for the cell's size, mostly for the ions' polarisation beyond it. The motion and its forces are only those within the cell. By the forces that set off that motion, the phonons' mean energy is 56 meV, and so the Huang–Rhys factor is 78. That makes the band 1.16 eV wide at half its height in the cold, and 1.30 eV at 300 K. The two states' parabolas cross 0.05 eV up, which is the classical barrier to capture without light. Any error in DD-RSH-CAM's gap passes into these energies. This capture is at the level (+2/+1), 1.49 eV above the valence-band top and 5.25 eV below the conduction-band bottom. That isn't among the levels above, since the state at a charge of +1 misses being stable by 0.13 eV where it comes nearest. In that state, with one unpaired electron and 75% of the atoms' spin on one O, it has 7 O at 2.03 to 2.29 Å, where Hf had 7 O at 2.03 to 2.31 Å.", "Where Zr has a partly filled d or f shell, its levels are less sure, since its starting structures and spins are r²SCAN's, and a hybrid too can misplace such a shell. That near the conduction-band bottom, and at so high a charge, (−3/−4) may not lie in the gap at all, given the error of the correction for the cell's size."]}, "run_times": {"this_property": ["Our DFT code, r²SCAN DFPT permittivity and Born charges with their ground state (12 atoms, 90 k-points, 90-point k-mesh for the density and further k-points of its own for the field's response): 8 s on 16 vCPUs (AMD EPYC).", "Our DFT code, RPA@r²SCAN dielectric matrix at one q-point with its ground state (12 atoms, 4 k-points, 1,213 empty bands, 150 eV screening cutoff): 12 s on 16 vCPUs (AMD EPYC).", "Our DFT code, DD-RSH-CAM single point (12 atoms, 36 k-points): 28 s on 16 vCPUs (Intel Xeon).", "Our DFT code, DD-RSH-CAM's screened stand-in single point with band energies (12 atoms, 36 k-points, bands at 9 k-points): 82 s on 16 vCPUs (AMD EPYC).", "Our DFT code, r²SCAN single point (12 atoms, 90 k-points): 17 s on 4 vCPUs (Intel Xeon Platinum 8488C).", "Our DFT code, HSE06 single point with band energies (12 atoms, 36 k-points, bands at 9 k-points): 2.0 min on 16 vCPUs (AMD EPYC).", "Our DFT code, r²SCAN single point with band energies (12 atoms, 128 k-points, bands at 4 k-points): 21 s on 4 vCPUs (Intel Xeon).", "Our DFT code, r²SCAN DFPT Γ-point phonons, permittivity and Born charges with their ground state (12 atoms, 90 k-points, 90-point k-mesh for the density and further k-points of its own for the field's response): 1.8 min on 4 vCPUs (Intel Xeon 6975P-C).", "pydefect, finite-size charge corrections, 83 runs: 2 to 5 s each on 4 vCPUs (AMD EPYC), summing to 3.4 min.", "Its runs, timed or not, include those on the perfect crystal, and the semilocal search for the defect's structures."]}}